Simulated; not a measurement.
{"formula": "Sr2InTaO6", "space_group": "P2_1/c", "property": "point defect", "of": {"defect": "In on Sr's site"}, "method": {"name": "HSE06 supercell at one k-point, with the atoms held where r²SCAN left them after a search in PBEsol, and corrected for its size", "program": "VASP 6.6.1, with our DFT code for the band gap and the permittivities, and pydefect 0.10.1 for the correction"}, "notes": ["Charges from +1 to −1 were calculated, in a supercell of 80 atoms whose images lie 11.5 Å apart. There, at one mean-value k-point, away from Γ, VASP relaxed twelve defect structures with PBEsol, and then, with r²SCAN, the best at each charge that the defect held. A relaxation stops, often at its first step in the second functional, once it is predicted to gain under 4 meV more in the first or 8 meV in the second, and that gain is counted. One that runs out of steps may have up to 50 meV left. The size correction (after Kumagai and Oba) uses a static permittivity of 20 to 23 by axis.", "Only the nearest neighbours are listed, so longer bonds may be left out.", "In such a compound of Ta, HSE06's gap may be too wide as well as too narrow, and the levels' depths err with it.", "The remaining notes are on the crystal's structure and ground state.", "In a wide-gap oxide of Ti, V, Nb, Ta, Mo or W, the gap in r²SCAN is typically 0 to 15% below the measured edge of absorption, by our tests."], "values": {"host_band_gap_eV": 5.84, "stable_charges": [1, -1], "transition_levels": [{"charges": "+1/-1", "above_valence_band_eV": 3.4, "below_conduction_band_eV": 2.44}]}, "structure": {"cell": {"a": 5.735, "b": 5.766, "c": 9.933, "beta": 125.19}, "sites": [["Sr", "4e", 0.2555, 0.0292, 0.7496], ["In", "2a", 0, 0, 0], ["Ta", "2d", 0.5, 0, 0.5], ["O", "4e", 0.1913, 0.0158, 0.2606], ["O", "4e", 0.2623, 0.7064, 0.0352], ["O", "4e", 0.3327, 0.2264, 0.0375]], "relaxed_in": "r²SCAN", "starting_structure": "a measured one from the Crystallography Open Database"}, "ground_state": {"method": "r²SCAN", "program": "our DFT code", "energy_above_hull_meV_per_atom": 0, "magnetic_order": "none"}, "notes_on_the_results": {"notes": ["VASP then ran HSE06 on three of the defect's structures and on the perfect cell, with the atoms held. Those are the states that were stable in r²SCAN or might become so, and the hybrid hasn't tested any other charge. The valence-band top is the perfect cell's highest level, moved by r²SCAN's step from its k-point to the true top, and the gap of 5.8 eV is HSE06's by our DFT code. These values leave out spin–orbit coupling, which narrows the ground state's gap by 0.03 eV.", "As the Fermi level rises through the gap, the defect's charge goes from +1 to −1. (+1/−1) lies 3.40 eV above the valence-band top and 2.44 eV below the conduction-band bottom. It takes more than one electron at once (negative U), and there the charge 0 lies 0.25 eV higher.", "Counting from the valence-band top, the study from r²SCAN's energies, in the same gap, has (+1/−1) at 3.45 eV.", "At a charge of +1, it has 6 O at 2.16 to 2.68 Å, where Sr had 8 O at 2.52 to 2.86 Å (of which 2 O are now 3.15 Å away). At a charge of −1, it has 9 O at 2.60 to 3.09 Å, where Sr had 9 O at 2.52 to 3.17 Å."], "on_the_method": {"known_error": "This sort of defect wasn't checked systematically, but donors' levels deeper than 0.1 eV were 0.3 eV from measured ones on average, and anion vacancies' 0.5 eV."}}, "run_times": {"this_property": ["Our DFT code, r²SCAN single point (20 atoms, 36 k-points): 16 s on 4 vCPUs (Intel Xeon).", "Our DFT code, HSE06 single point with band energies (20 atoms, 24 k-points, bands at 6 k-points): 62 s on 16 vCPUs (AMD EPYC).", "Our DFT code, r²SCAN single point with band energies (20 atoms, 64 k-points, bands at 4 k-points): 21 s on 4 vCPUs (Intel Xeon).", "Our DFT code, r²SCAN DFPT Γ-point phonons, permittivity and Born charges with their ground state (20 atoms, 36 k-points, further k-points of its own for the field's response): 56 s on 16 vCPUs (AMD EPYC).", "pydefect, finite-size charge corrections, 12 runs: 2 s each on 4 vCPUs, summing to 24 s.", "Its runs, timed or not, include those on the perfect crystal, and the semilocal search for the defect's structures."]}}